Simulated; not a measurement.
{"formula": "BiInO3", "space_group": "C2/c", "property": "electric field gradients and quadrupole couplings", "method": {"name": "r²SCAN", "program": "dft", "known_error": "In our tests on 74 crystals, 83 quadrupole couplings of various elements lay typically 10% from the measured ones, and within 25% four times in five, though small ones can be far off."}, "notes": ["The gradients are for atoms at rest. Vzz is the tensor's principal value of largest size. A coupling is the size of eQVzz/h, for the isotope's tabulated quadrupole moment Q (Stone, IAEA, INDC(NDS)-0833, 2021, and for Bi arXiv:2503.19488). A site's number counts its element's sites in the structure's order. The gradients are calculated with harder PAW data than usual, which can change the gradients at elements other than Bi by about a tenth.", "Spin–orbit coupling is left out, which can move the gradients at and beside Bi and In. In our tests it moved some heavy elements' by next to nothing, and Bi's in Bi₂Se₃ by over half.", "The remaining notes are on the crystal's structure and ground state.", "With spin–orbit coupling a gap in r²SCAN is usually too narrow, so it needn't be nearer the real one than the gap without."], "values": {"sites": {"Bi": {"Vzz_1e21_V_per_m2": -52.4, "asymmetry": 0.39, "Vzz_axis": "at 54° to its shortest bond (to O)", "isotope": "209Bi", "quadrupole_coupling_size_MHz": 534, "highest_NQR_line_MHz": 87.9}, "In1": {"Vzz_1e21_V_per_m2": 9.5, "asymmetry": 0.48, "isotope": "115In", "quadrupole_coupling_size_MHz": 177, "highest_NQR_line_MHz": 29.0}, "In2": {"Vzz_1e21_V_per_m2": -4.59, "asymmetry": 0.37, "isotope": "115In", "quadrupole_coupling_size_MHz": 85.6, "highest_NQR_line_MHz": 14.1}, "O1": {"Vzz_1e21_V_per_m2": -5.22, "asymmetry": 0.18, "isotope": "17O", "quadrupole_coupling_size_MHz": 3.23, "highest_NQR_line_MHz": 0.963}, "O2": {"Vzz_1e21_V_per_m2": -5.48, "asymmetry": 0.33, "isotope": "17O", "quadrupole_coupling_size_MHz": 3.39, "highest_NQR_line_MHz": 0.997}, "O3": {"Vzz_1e21_V_per_m2": -7.08, "asymmetry": 0.27, "isotope": "17O", "quadrupole_coupling_size_MHz": 4.38, "highest_NQR_line_MHz": 1.3}}}, "structure": {"cell": {"a": 10.071, "b": 5.975, "c": 10.284, "beta": 108.75}, "sites": [["Bi", "8f", 0.1358, 0.1796, 0.6345], ["In", "4c", 0.25, 0.25, 0], ["In", "4e", 0, 0.2477, 0.25], ["O", "8f", 0.0799, 0.1714, 0.081], ["O", "8f", 0.1489, 0.0361, 0.8307], ["O", "8f", 0.1651, 0.4586, 0.3674]], "relaxed_in": "r²SCAN", "starting_structure": "a calculated one from the Alexandria database"}, "ground_state": {"method": "r²SCAN", "program": "dft", "energy_above_hull_meV_per_atom": 30, "magnetic_order": "none"}, "notes_on_the_results": {"notes": ["By Löwdin's projections, Bi's p orbital along the axis of Vzz holds 0.66 electrons, and the two across it 0.51 each on average. These counts move charge from anions to cations, so they compare only between sites with like neighbours, and to about 0.03 electron. In our tests an imbalance of under 0.2 electron followed the gradient poorly.", "The remaining notes are on the crystal's structure and ground state.", "The crystal's relaxation began in space group Cc with 20 atoms in the primitive cell, and ended within 0.03 Å of the higher symmetry of space group C2/c.", "Without spin–orbit coupling, a wide gap in r²SCAN of an oxide of Bi is typically within about 10% of the measured edge of absorption."]}, "run_times": {"this_property": ["r²SCAN single point with electric field gradients (20 atoms, 147 k-points, 800 eV cutoff): 26 s on 16 vCPUs (AMD EPYC).", "r²SCAN single point (20 atoms, 147 k-points): 13 s on 16 vCPUs (AMD EPYC).", "Together these used 10 vCPU-minutes."]}}